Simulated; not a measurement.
{"formula": "Ni7Ge2Si", "space_group": "I4/mmm", "property": "plasma frequency and Fermi velocity", "method": {"name": "r²SCAN", "program": "The DFT code and BoltzTraP2 26.3.1", "known_error": "In our tests on 28 metals, its plasma frequencies missed the measured ones by 13% in the median and were mostly too high, most of all in the magnets Fe and FeSn, at 1.7 and 2.6 times the measured."}, "notes": ["BoltzTraP2 interpolated the bands from 180 irreducible k-points. The sums over the Fermi surface are at 300 K, without spin–orbit coupling. The plasma frequency is Drude's, unscreened. All electrons are taken to have one mean free path λ, which isn't calculated. Correlations that make electrons heavier are left out."], "values": {"plasma_frequency_eV": 4.16, "rms_fermi_velocity_1e5_m_per_s": 4.28, "resistivity_times_mean_free_path_1e-16_ohm_m2": 12.7, "lowest_plasma_frequency_eV": 4.06, "highest_plasma_frequency_eV": 4.35, "resistivity_times_mean_free_path_along_best_axis_1e-16_ohm_m2": 10.9, "resistivity_times_mean_free_path_along_worst_axis_1e-16_ohm_m2": 13.8}, "structure": {"cell": {"a": 3.629, "c": 18.283}, "sites": [["Ni", "2a", 0, 0, 0], ["Ni", "4d", 0, 0.5, 0.25], ["Ni", "8g", 0, 0.5, 0.0874], ["Ge", "4e", 0, 0, 0.1691], ["Si", "2b", 0, 0, 0.5]], "relaxed_in": "r²SCAN", "starting_structure": "a calculated one from the Alexandria database"}, "ground_state": {"method": "r²SCAN", "program": "dft", "energy_above_hull_meV_per_atom": 90, "magnetic_order": "none"}, "notes_on_the_results": {"notes": ["The plasma frequency is 4.06 eV in the ab plane and 4.35 along c, with a root mean square of 4.16. On their own k-mesh, these sums have 0.43 states per eV and atom at the Fermi level.", "The resistivity times λ is 13.8 × 10⁻¹⁶ Ω m² in the ab plane and 10.9 along c, with a harmonic mean of 12.7."]}, "run_times": {"this_property": ["r²SCAN single point with band energies (10 atoms, 512 k-points, bands at 72 k-points): 27 s on 4 vCPUs (Intel Xeon).", "r²SCAN single point with band energies, 2 runs (10 atoms, 512 k-points): 7 s (bands at 180 k-points) and 15 s (bands at 320 k-points) on 16 vCPUs (AMD EPYC).", "BoltzTraP2, band interpolation and Boltzmann transport, 2 runs (10 atoms, 10 bands): 5 s (72 irreducible k-points) and 6 s (180 irreducible k-points) on 4 vCPUs (AMD EPYC).", "Together these used 8.4 vCPU-minutes."]}}